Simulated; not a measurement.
{"fragment": "Mo(PF2)2(PF3)2", "formula": "MoP4F10", "face": "Mo(110)", "about": "Part of a network of reactions for the thermal atomic layer deposition of Mo on itself. The slab was cut from the crystal at rev-vdW-DF2's lattice (a = 3.149 Å), and is 6.7 Å thick, with its lowest 50% of atoms held. In rev-vdW-DF2's tests of this slab with Cl, CO and an adatom, a finer k-mesh than the energies' moved an energy of adsorption by up to 0.03 eV (1.5%), a wider cell (where the site was the same) by 0.02 eV (0.8%), and more held layers by 0.02 eV (0.9%), where the percentages are of those energies' mean size. ", "method": "Plane-wave PAW DFT. rev-vdW-DF2 made the structures and vibrations, from starts that learned potentials proposed, and r²SCAN+rVV10, optB88-vdW and RPBE are single points on those structures. optB88-vdW is close kin to rev-vdW-DF2, so their agreement shows little, and RPBE has no dispersion, so it binds large fragments too weakly. A star marks what is adsorbed. Each fragment is alone in its cell on a clean face, where a film that grows is crowded and rough. Energies are electronic, with no zero-point energy unless they say so. The slab is Mo100, with its lowest 50 atoms held, in a cell of 1.75 nm² by 25 Å, with a dipole correction. Its k-mesh is 2×2 shifted for structures and 3×3 for energies, which are extrapolated from a Gaussian smearing of 0.2 eV. Each energy had a search for lower electronic states. rev-vdW-DF2's also tested for a magnet, and the other methods have spin only where it found one. Free molecules and solids were relaxed in rev-vdW-DF2 too, in cells and meshes of their own, and each method has one cutoff for them and the slab. Atoms count as bonded within 1.22 times the sum of their covalent radii plus 0.1 Å, and hollows of different stacking aren't told apart. Wavenumbers are with the slab held still, so by the reduced mass the stretch of a bond to one of its atoms is too low, by up to about half where that atom is much the lighter.", "search": "The learned potential PET-MAD relaxed 112 starts, which were made by docking it at random sites. It then tried 96 changes to the lowest. Another learned potential relaxed 144 more starts. DFT relaxed 5 of the proposed structures.", "known_errors": ["Against 9 binding energies of H, O and small molecules on Ru, Rh and Ir, derived from measurements, the mean absolute error was 0.33 eV (29% of the mean size) in rev-vdW-DF2, 0.49 (43%) in r²SCAN+rVV10, 0.33 (29%) in optB88-vdW and 0.29 (25%) in RPBE. In rev-vdW-DF2, all of them were too strong. RPBE's error is mostly that of NH₃ and two alkanes, which it binds too weakly or not at all. In rev-vdW-DF2, 7 differences between them of over 0.2 eV (0.61 on average) were 25% off, and 100% had the right sign. So rev-vdW-DF2 missed our pass mark (0.2 eV and 25%, with differences under 50% off and 85% right in sign). Trends between faces are barely tested. No measured case had a halogen, a precursor or a large ligand, or was on Mo or a compound.", "In all 26 whole reactions that were checked against tabulated enthalpies (of metal halides, carbonyls and RuO₄), all four methods put the way from the gaseous precursor to the film too far uphill, by a mean 1.6 to 1.9 eV a molecule (47% to 57% of the mean size). Their spread doesn't show this error, and how it's shared among the steps is unknown.", "A random 75 early fragments were searched again, about three times as hard and from another seed. In rev-vdW-DF2 that found a state over 0.1 eV lower (3% of a mean formation energy) in 6 of them, by at most 0.8 eV. The larger ones among them had had about 50 to 65 starts on PET-MAD, where later ones have 112."], "first_starts_that_became_something_else_on_PET-MAD": {"Mo(PF2)(PF)P(PF3)* + 4 F*": 11, "Mo(PF2)(PF)(PF3)2* + F*": 11, "Mo(PF2)3(PF3)* + F*": 9, "Mo(PF2)P(PF3)2* + 2 F*": 8, "others": 62}, "formation_energy_eV": {"reaction": "Mo(solid) + 10 HF(g) + 4 PH3(g) → Mo(PF2)2(PF3)2* + 11 H2(g)", "rev-vdW-DF2": -9.93, "r²SCAN+rVV10": -10.94, "optB88-vdW": -10.4, "RPBE": -6.41, "range": "4.53 eV, 48% of their mean size (1.01 eV without RPBE)", "signs": "agree"}, "in_rev-vdW-DF2": {"bonded": "Mo to 4 Mo; P to 3 Mo (×2); F to 1 Mo (×2)", "bonds_to_the_slab_Å": {"Mo1–Mo(s)": [2.67, 2.68, 3.04, 3.04], "P11–Mo(s)": [2.37, 2.94, 3.06], "F12–Mo(s)": [2.31], "F13–Mo(s)": [2.31], "P14–Mo(s)": [2.37, 2.94, 3.06]}, "own_bonds_Å": {"Mo1–P3": 2.37, "F2–P3": 1.58, "P3–F4": 1.59, "P3–F5": 1.58, "Mo1–P7": 2.37, "F6–P7": 1.58, "P7–F8": 1.59, "P7–F9": 1.58, "Mo1–P11": 2.38, "F10–P11": 1.62, "P11–F12": 1.73, "Mo1–P14": 2.38, "F13–P14": 1.73, "P14–F15": 1.62}, "bader_charge_e": -1.36, "bader_charges_e": {"Mo1": 0.42, "F2": -0.8, "P3": 2.24, "F4": -0.81, "F5": -0.79, "F6": -0.8, "P7": 2.24, "F8": -0.81, "F9": -0.79, "F10": -0.8, "P11": 0.84, "F12": -0.78, "F13": -0.78, "P14": 0.84, "F15": -0.8}, "work_function_eV": {"clean": 4.84, "with_it": 5.4}, "d_band_centre_of_the_bonded_atoms_when_clean_eV": -0.2, "largest_move_of_a_slab_atom_Å": 0.09, "wavenumbers_cm-1": "22 26 27 41 43 46 62 87 90 93 115 131 138 162 166 173 176 183 189 191 213 239 258 271 280 310 342 342 348 353 368 388 395 472 476 515 517 730 731 779 785 797 818 822 836", "poses_and_their_eV_above_it_on_the_structures_mesh": [["Mo to 4 Mo; P to 3 Mo (×2); F to 1 Mo (×2)", 0.0], ["Mo to 4 Mo; F to 1 Mo (×3); P to 3 Mo (×2)", 0.0], ["Mo to 4 Mo; F to 1 Mo (×2); P to 3 Mo (×2)", 0.06]], "structure_Å": "Mo1 0.00 0.00 2.13; F2 1.84 2.23 3.99; P3 1.66 0.69 3.69; F4 3.19 0.35 3.42; F5 1.62 0.19 5.19; F6 -1.85 -2.23 3.96; P7 -1.67 -0.69 3.67; F8 -3.20 -0.36 3.40; F9 -1.64 -0.20 5.18; F10 2.01 -2.58 3.39; P11 1.06 -2.14 2.16; F12 0.16 -3.60 2.34; F13 -0.16 3.60 2.34; P14 -1.06 2.14 2.16; F15 -2.01 2.58 3.39; Mo(s) -0.97 -1.32 0.02; Mo(s) -1.84 1.30 0.08; Mo(s) 1.84 -1.29 0.09; Mo(s) 0.97 1.33 0.02; Mo(s) -0.01 -3.87 0.05; Mo(s) 0.02 3.87 0.05"}, "doubts": ["Some of these results are doubtful; see the notes after them."], "notes_on_the_results": {"doubts": ["In DFT 1 of its 5 starts didn't stay whole, and the lowest of those became Mo(PF2)2(PF3)* + PF3*, so this minimum may be a high and short-lived one, whose energy is no guide to how strongly the face binds it."]}, "run_times": ["a search for a fragment's poses with the learned potential PET-MAD (115 atoms): 1,820 s on 16 vCPUs (AMD EPYC).", "relaxations with a learned potential, and not DFT (115 atoms): 24 s on one shared H100.", "rev-vdW-DF2 relaxation of a slab, 6 runs (100 to 115 atoms): 112 to 956 s each on 16 vCPUs (AMD EPYC).", "rev-vdW-DF2 single point on a slab, with a search for lower electronic states, 3 runs (100 to 115 atoms): 64 to 975 s each on 16 vCPUs (AMD EPYC).", "r²SCAN+rVV10 single point on a slab, with a search for lower electronic states, 2 runs (100 to 115 atoms): 253 to 580 s each on 16 vCPUs (AMD EPYC).", "optB88-vdW single point on a slab, with a search for lower electronic states, 2 runs (100 to 115 atoms): 78 to 149 s each on 16 vCPUs (AMD EPYC).", "RPBE single point on a slab, with a search for lower electronic states, 2 runs (100 to 115 atoms): 63 to 116 s each on 16 vCPUs (AMD EPYC).", "a run of the DFT code that needed more memory (115 atoms): 828 s on 16 vCPUs (AMD EPYC).", "rev-vdW-DF2 single point on a slab, with a search for lower electronic states (115 atoms): 385 s on 32 vCPUs (AMD EPYC).", "rev-vdW-DF2 force constants of an adsorbate by finite differences in the DFT code, 3 runs (115 atoms): 1,337 to 1,828 s each on 16 vCPUs (AMD EPYC)."]}